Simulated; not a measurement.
{"formula": "Sr8SbAs5", "space_group": "I-4", "property": "plasma frequency and Fermi velocity", "method": {"name": "r²SCAN+rVV10", "program": "The DFT code and BoltzTraP2 26.3.1", "known_error": "In our tests on 28 metals, its plasma frequencies missed the measured ones by 13% in the median and were mostly too high, most of all in the magnets Fe and FeSn, at 1.7 and 2.6 times the measured."}, "notes": ["BoltzTraP2 interpolated the bands from 75 irreducible k-points. The sums over the Fermi surface are at 300 K, without spin–orbit coupling. The plasma frequency is Drude's, unscreened. All electrons are taken to have one mean free path λ, which isn't calculated. Correlations that make electrons heavier are left out."], "values": {"plasma_frequency_eV": 1.68, "rms_fermi_velocity_1e5_m_per_s": 1.89, "resistivity_times_mean_free_path_1e-16_ohm_m2": 37.9, "lowest_plasma_frequency_eV": 1.67, "highest_plasma_frequency_eV": 1.69, "resistivity_times_mean_free_path_along_best_axis_1e-16_ohm_m2": 37.5, "resistivity_times_mean_free_path_along_worst_axis_1e-16_ohm_m2": 38.5}, "structure": {"cell": {"a": 9.528, "c": 9.458}, "sites": [["Sr", "8g", 0.0695, 0.1845, 0.3097], ["Sr", "8g", 0.0736, 0.3298, 0.9438], ["Sb", "2a", 0, 0, 0], ["As", "2c", 0, 0.5, 0.25], ["As", "8g", 0.1274, 0.2512, 0.627]], "relaxed_in": "r²SCAN+rVV10", "starting_structure": "a calculated one from the Alexandria database"}, "ground_state": {"method": "r²SCAN+rVV10", "program": "dft", "energy_above_hull_meV_per_atom": 50, "magnetic_order": "none"}, "notes_on_the_results": {"notes": ["The plasma frequency is 1.69 eV in the ab plane and 1.67 along c, with a root mean square of 1.68. On their own k-mesh, these sums have 0.93 states per eV and atom at the Fermi level.", "The resistivity times λ is 37.5 × 10⁻¹⁶ Ω m² in the ab plane and 38.5 along c, with a harmonic mean of 37.9.", "The remaining notes are on the crystal's structure and ground state.", "The ground state's Fermi level lies about 0.5 eV below a gap of about 1.8 eV, with 2 holes between them for every 14 atoms."]}, "run_times": {"this_property": ["r²SCAN+rVV10 single point with band energies, 3 runs (14 atoms, 96 k-points): from 14 s (bands at 32 k-points) to 45 s (bands at 320 k-points) on 16 vCPUs (AMD EPYC), summing to 76 s.", "BoltzTraP2, band interpolation and Boltzmann transport, 2 runs (14 atoms, 6 bands): 2 s (32 irreducible k-points) and 2 s (75 irreducible k-points) on 4 vCPUs (Intel Xeon).", "Together these used 21 vCPU-minutes."]}}